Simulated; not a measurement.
{"material": "amorphous SiO₂/largely crystalline HfO₂ with an oxide layer of 75% Lu and 25% W", "family": "dipole layers between amorphous silica and largely crystalline hafnia", "design": {"dopant": "W", "codopant": "Lu", "share": 75}, "added_cations_1e14_per_cm2": {"Lu": 5.44, "W": 1.81}, "method": "Learned potentials made this structure. NEP89 quenched the two films, and PET-MAD relaxed them, and then, with every mass set to 25 u, melted the middle of the stack at 5000 K, held it at 3200 K for 4.5 ps, cooled it to 1400 K in 9 ps and then to 100 K, and relaxed it. r²SCAN at 500 eV (PAW, Γ point, dipole correction) then relaxed it for up to 12 steps, towards 0.12 eV/Å. Atoms tagged 0 stayed where the potentials put them, and those tagged 2 moved as one body. The undoped stacks' and crystalline oxides' values were calculated beforehand in the DFT code, with the same PAW files. A threshold shift is the vacuum step of a blank, which is the same stack with a layer of HfO₂, less this stack's.", "check_against_measurements": "This method missed its check: for six elements, differences between mean shifts were 0.32 V off, where 0.25 was allowed and predicting no change gives 0.44. That supports a large change's direction, and not its size. The other quantities are unchecked. No measured shift was compared for Lu. No measured shift was compared for W.", "limits": "There is no silicon channel, gate metal or fixed charge, and the layer was put at the interface by hand. The potentials have no explicit long-range electrostatics. PET-MAD's energies favour large dipoles more than r²SCAN's do, so it probably exaggerates differences between layers. The slab's free faces can set its gap. The melt's height is fixed by an assumed volume for each oxide, which the added thickness mostly repeats.", "note": "This is one small glass. Its step scatters from glass to glass by 0.6 to 1.2 V, depending on the layer, so only the mean of many is a prediction. A state's shares are as the DFT code divides it among the atoms, and another division would give other shares.", "zero_of_the_shifts": "The blank only adds HfO₂ to HfO₂, which should shift nothing, yet its vacuum step lies 0.26 ± 0.05 V from that of the stack with no layer, for an unknown cause. So the zero of these shifts is unsure by about that much, and those from the blank were mostly more negative than the measured ones. This layer's mean shift is negative from the blank and positive from the stack with no layer, so the calculation doesn't show which way it moves a threshold.", "threshold_shift_of_all_cells_V": {"mean": -0.104, "standard_error": 0.07, "cells": 127, "mean_from_the_stack_with_no_layer": 0.164}, "r2SCAN": {"vacuum_step_hafnia_less_silica_eV": -2.929, "slab_gap_eV": 2.718, "highest_filled_state_shares": {"Si": 0.04, "O": 0.83, "Hf": 0.0, "W": 0.0, "Lu": 0.12}, "lowest_empty_state_shares": {"Si": 0.01, "O": 0.4, "Hf": 0.01, "W": 0.56, "Lu": 0.02}, "threshold_shift_V": 0.997, "largest_force_left_eV_per_angstrom": 0.103, "dopants": {"Lu": {"effective_coordination_number": 5.4, "oxygen_bond_angstrom": 2.202, "share_of_its_oxygens_on_Si": 0.46, "share_of_its_oxygens_on_Hf": 0.43}, "W": {"effective_coordination_number": 4.46, "oxygen_bond_angstrom": 1.83, "share_of_its_oxygens_on_Si": 0.22, "share_of_its_oxygens_on_Hf": 0.22}}, "Si_O_Si_bridges": 40, "oxygens_on_one_Si": 16, "O_O_bonds": 0}, "structure_from_the_learned_potentials": {"cell_angstrom": [10.5, 10.5, 29.0], "elements": "Si O O O O Si Si O O O Si O Si O O Si Si O Si Si O O O O O O O Si O O Si O O O O O O O Si O Si Si O O Si O Si O O O O Si O O O O Si O O O Si O O Si O O Si O O Si Si Si O Hf Hf O O O O O O O O Hf O Hf O O O O O Hf O Hf O Hf O O O O O Hf Hf O O Hf Hf O O O O O Hf Hf O O O O Hf Hf O O O O Hf Hf O O O O Hf Hf O O Hf Hf O Hf Hf O O O Hf O O O O O W O W O O O O O Lu Lu Lu O Lu Lu O O Lu O O", "tags": "00000101101101110010101010110010110000110110010101101101111000011010010022122212111111222121212112212111221211122211112212211211122222211221221111111111111111111111111", "positions_angstrom": [[2.89, 8.423, 5.581], [7.888, 6.806, 5.929], [8.286, 2.009, 6.908], [9.665, 8.575, 5.433], [4.387, 8.602, 5.006], [10.136, 4.796, 16.72], [6.776, 9.222, 8.463], [4.125, 3.287, 9.681], [0.655, 4.624, 15.476], [8.072, 8.752, 7.599], [9.265, 10.061, 15.96], [2.629, 0.578, 14.646], [1.938, 3.24, 6.648], [6.982, 10.461, 9.461], [3.946, 7.421, 10.522], [9.36, 5.021, 9.555], [1.843, 8.073, 8.122], [3.144, 2.26, 6.169], [7.528, 5.86, 11.884], [1.388, 6.0, 6.123], [4.743, 0.411, 11.106], [4.971, 0.527, 5.416], [2.577, 5.795, 14.158], [1.742, 9.541, 5.224], [8.23, 4.81, 10.754], [8.966, 5.626, 8.118], [10.432, 5.956, 10.301], [1.08, 5.58, 11.369], [0.643, 9.047, 7.581], [0.4, 2.81, 6.344], [10.464, 2.128, 9.828], [2.182, 4.626, 5.885], [2.665, 9.269, 12.113], [9.982, 3.59, 9.262], [7.006, 9.18, 5.171], [5.868, 2.868, 5.86], [1.496, 6.551, 7.654], [10.315, 5.756, 5.825], [2.568, 8.093, 11.082], [6.313, 7.998, 9.426], [8.16, 8.385, 6.004], [6.257, 0.638, 10.766], [6.402, 2.266, 10.345], [10.125, 0.452, 5.953], [8.85, 5.644, 6.494], [1.557, 2.147, 10.276], [0.329, 9.528, 6.043], [1.834, 8.402, 9.668], [4.987, 1.571, 7.92], [2.191, 4.644, 10.664], [1.714, 6.947, 11.838], [9.874, 1.693, 6.925], [9.552, 1.869, 11.111], [7.266, 0.578, 12.045], [2.157, 7.042, 5.146], [5.746, 8.602, 12.004], [5.513, 7.572, 10.778], [0.51, 4.83, 12.731], [8.511, 0.908, 16.667], [5.635, 9.435, 7.336], [4.702, 1.822, 6.327], [6.578, 3.609, 8.222], [3.113, 8.473, 7.198], [1.457, 4.697, 14.049], [8.601, 10.249, 14.508], [1.97, 3.516, 8.233], [2.502, 3.364, 9.74], [10.328, 1.296, 8.41], [8.047, 4.34, 6.03], [5.48, 2.701, 9.032], [7.188, 3.207, 6.752], [5.518, 9.542, 5.722], [3.532, 2.061, 22.167], [0.031, 0.591, 23.56], [1.834, 7.339, 18.483], [7.028, 2.06, 22.171], [5.277, 4.548, 23.936], [5.283, 6.989, 23.987], [6.086, 9.758, 14.36], [5.284, 9.798, 23.933], [0.386, 10.226, 15.883], [2.575, 2.462, 16.425], [1.657, 3.421, 20.235], [3.539, 9.733, 19.857], [1.837, 8.554, 20.331], [8.738, 7.659, 18.397], [0.029, 4.589, 21.979], [0.026, 7.312, 22.174], [0.037, 9.84, 21.975], [8.842, 3.438, 20.176], [1.784, 9.795, 23.93], [5.438, 7.104, 18.102], [3.529, 4.589, 21.981], [3.491, 4.715, 19.743], [0.03, 2.063, 22.173], [7.129, 4.867, 19.816], [5.236, 5.848, 19.695], [3.53, 7.31, 22.177], [8.778, 4.548, 23.935], [6.816, 8.672, 18.307], [7.034, 7.308, 22.168], [10.485, 4.806, 19.862], [6.746, 0.929, 15.158], [8.712, 8.993, 20.158], [1.784, 1.736, 23.983], [3.532, 0.59, 23.558], [5.489, 2.236, 18.589], [8.776, 6.993, 23.994], [1.708, 5.907, 19.929], [5.264, 8.644, 20.433], [8.944, 6.08, 20.05], [3.536, 9.835, 21.976], [7.03, 5.842, 23.563], [8.778, 3.178, 22.462], [5.0, 0.538, 19.531], [5.434, 3.444, 20.35], [10.406, 6.066, 17.764], [10.23, 1.076, 18.856], [7.029, 0.593, 23.562], [8.779, 8.428, 22.459], [3.574, 8.804, 15.06], [1.777, 4.545, 23.935], [8.784, 9.801, 23.927], [7.3, 6.207, 18.25], [8.71, 2.236, 18.264], [1.779, 8.426, 22.459], [7.405, 2.561, 14.27], [3.238, 5.88, 17.87], [4.857, 1.552, 14.089], [5.278, 1.741, 23.989], [5.279, 3.18, 22.461], [5.283, 8.426, 22.46], [1.774, 6.987, 23.989], [7.03, 9.838, 21.978], [0.025, 5.841, 23.565], [6.8, 9.881, 19.89], [7.377, 1.176, 19.243], [1.781, 3.178, 22.459], [3.527, 5.84, 23.566], [3.684, 8.309, 18.418], [8.778, 1.741, 23.989], [7.031, 4.586, 21.98], [0.239, 9.963, 19.918], [7.052, 3.551, 18.218], [1.993, 0.554, 19.91], [2.306, 3.264, 13.826], [6.082, 6.119, 11.203], [5.636, 1.603, 16.694], [2.225, 9.772, 15.883], [1.758, 7.961, 16.487], [3.549, 2.539, 14.951], [8.87, 8.663, 16.649], [4.633, 3.93, 15.258], [7.325, 4.794, 13.099], [3.674, 3.123, 18.557], [0.139, 8.537, 18.561], [7.581, 9.102, 12.992], [3.445, 6.728, 15.708], [7.923, 2.73, 12.09], [2.712, 0.014, 17.408], [6.833, 4.511, 15.133], [4.301, 10.076, 13.048], [10.437, 3.596, 17.909], [8.26, 7.2, 12.328], [1.747, 2.094, 18.452], [5.498, 6.488, 16.236], [8.646, 4.626, 16.207]]}, "structure_after_r2SCAN": {"cell_angstrom": [10.5, 10.5, 29.0], "elements": "Si O O O O Si Si O O O Si O Si O O Si Si O Si Si O O O O O O O Si O O Si O O O O O O O Si O Si Si O O Si O Si O O O O Si O O O O Si O O O Si O O Si O O Si O O Si Si Si O Hf Hf O O O O O O O O Hf O Hf O O O O O Hf O Hf O Hf O O O O O Hf Hf O O Hf Hf O O O O O Hf Hf O O O O Hf Hf O O O O Hf Hf O O O O Hf Hf O O Hf Hf O Hf Hf O O O Hf O O O O O W O W O O O O O Lu Lu Lu O Lu Lu O O Lu O O", "tags": "00000101101101110010101010110010110000110110010101101101111000011010010022122212111111222121212112212111221211122211112212211211122222211221221111111111111111111111111", "positions_angstrom": [[2.89, 8.423, 5.581], [7.888, 6.806, 5.929], [8.286, 2.009, 6.908], [9.665, 8.575, 5.433], [4.387, 8.602, 5.006], [10.74, 4.467, 16.477], [6.776, 9.222, 8.463], [4.17, 3.292, 9.689], [1.351, 4.423, 15.312], [8.072, 8.752, 7.599], [9.765, 9.662, 15.642], [3.128, 0.272, 14.511], [1.938, 3.24, 6.648], [7.102, 10.445, 9.43], [3.974, 7.317, 10.56], [9.398, 4.977, 9.521], [1.843, 8.073, 8.122], [3.144, 2.26, 6.169], [7.542, 5.687, 11.797], [1.388, 6.0, 6.123], [4.856, 0.248, 11.012], [4.971, 0.527, 5.416], [3.096, 5.539, 13.73], [1.742, 9.541, 5.224], [8.26, 4.66, 10.684], [8.966, 5.626, 8.118], [10.426, 5.913, 10.326], [1.139, 5.571, 11.326], [0.643, 9.047, 7.581], [0.4, 2.81, 6.344], [10.546, 2.12, 9.802], [2.182, 4.626, 5.885], [2.83, 9.192, 12.154], [10.061, 3.574, 9.231], [7.006, 9.18, 5.171], [5.868, 2.868, 5.86], [1.496, 6.551, 7.654], [10.315, 5.756, 5.825], [2.618, 8.053, 11.093], [6.302, 7.965, 9.376], [8.16, 8.385, 6.004], [6.345, 0.603, 10.708], [6.424, 2.223, 10.325], [10.125, 0.452, 5.953], [8.85, 5.644, 6.494], [1.626, 2.184, 10.284], [0.329, 9.528, 6.043], [1.898, 8.394, 9.675], [4.987, 1.571, 7.92], [2.279, 4.736, 10.556], [1.669, 6.971, 11.84], [9.874, 1.693, 6.925], [9.655, 1.798, 11.079], [7.351, 0.508, 11.991], [2.157, 7.042, 5.146], [5.935, 8.408, 11.94], [5.555, 7.438, 10.709], [0.766, 4.671, 12.671], [9.078, 0.512, 16.4], [5.635, 9.435, 7.336], [4.702, 1.822, 6.327], [6.578, 3.609, 8.222], [3.113, 8.473, 7.198], [1.933, 4.473, 13.778], [9.072, 9.917, 14.217], [1.97, 3.516, 8.233], [2.554, 3.395, 9.714], [10.328, 1.296, 8.41], [8.047, 4.34, 6.03], [5.499, 2.69, 9.021], [7.188, 3.207, 6.752], [5.518, 9.542, 5.722], [4.158, 1.655, 21.861], [0.657, 0.185, 23.254], [2.437, 6.948, 18.189], [7.654, 1.655, 21.865], [5.903, 4.142, 23.63], [5.909, 6.584, 23.681], [6.509, 9.498, 14.229], [5.91, 9.392, 23.627], [0.891, 9.755, 15.568], [3.026, 2.15, 16.183], [2.26, 3.029, 19.948], [4.144, 9.344, 19.549], [2.455, 8.153, 20.027], [9.345, 7.284, 18.094], [0.655, 4.183, 21.674], [0.652, 6.906, 21.868], [0.663, 9.434, 21.669], [9.456, 3.035, 19.883], [2.41, 9.389, 23.625], [6.035, 6.746, 17.856], [4.155, 4.184, 21.675], [4.087, 4.332, 19.434], [0.656, 1.658, 21.867], [7.744, 4.479, 19.521], [5.845, 5.45, 19.415], [4.156, 6.904, 21.871], [9.404, 4.142, 23.629], [7.427, 8.298, 18.022], [7.66, 6.902, 21.862], [11.09, 4.428, 19.568], [7.266, 0.653, 14.927], [9.331, 8.593, 19.867], [2.41, 1.331, 23.677], [4.158, 0.185, 23.252], [6.099, 1.844, 18.352], [9.402, 6.587, 23.688], [2.314, 5.516, 19.654], [5.88, 8.234, 20.122], [9.532, 5.674, 19.804], [4.162, 9.429, 21.67], [7.656, 5.436, 23.258], [9.404, 2.772, 22.156], [5.621, 0.13, 19.262], [6.075, 3.057, 20.072], [10.994, 5.691, 17.574], [10.827, 0.686, 18.569], [7.655, 0.187, 23.256], [9.405, 8.022, 22.153], [4.07, 8.408, 14.786], [2.403, 4.139, 23.629], [9.41, 9.395, 23.621], [7.899, 5.831, 17.974], [9.313, 1.848, 17.968], [2.405, 8.02, 22.153], [7.864, 2.387, 14.19], [3.857, 5.477, 17.612], [5.309, 1.356, 13.908], [5.904, 1.336, 23.684], [5.905, 2.775, 22.156], [5.909, 8.02, 22.154], [2.4, 6.581, 23.683], [7.656, 9.432, 21.672], [0.651, 5.435, 23.259], [7.416, 9.496, 19.594], [7.991, 0.803, 18.982], [2.407, 2.773, 22.154], [4.153, 5.434, 23.261], [4.294, 7.923, 18.116], [9.404, 1.335, 23.683], [7.657, 4.18, 21.674], [0.852, 9.575, 19.616], [7.657, 3.176, 17.898], [2.601, 0.159, 19.663], [2.718, 3.002, 13.544], [6.118, 5.967, 11.086], [6.21, 1.211, 16.496], [2.73, 9.369, 15.61], [2.336, 7.498, 16.222], [3.966, 2.316, 14.696], [9.408, 8.257, 16.342], [4.993, 3.726, 15.101], [7.363, 4.653, 13.037], [4.283, 2.716, 18.299], [0.743, 8.165, 18.258], [7.879, 8.932, 12.703], [4.002, 6.278, 15.392], [8.036, 2.646, 12.019], [3.192, -0.414, 17.169], [7.286, 4.301, 15.121], [4.631, 9.857, 12.948], [11.019, 3.222, 17.617], [8.383, 6.97, 12.19], [2.338, 1.692, 18.183], [6.086, 6.119, 15.987], [9.271, 4.354, 15.919]]}, "run_times": ["melt and quench of 2 cells with the learned potential PET-MAD, 64 runs (167 atoms): 3,317 to 6,830 s each on 4 vCPUs (AMD EPYC).", "r²SCAN relaxation, 128 runs (167 atoms): 148 to 882 s each on 16 vCPUs (AMD EPYC, Intel Xeon).", "HSE06 single point, 4 runs (167 atoms): 535 to 853 s each on 16 vCPUs (AMD EPYC, Intel Xeon)."]}